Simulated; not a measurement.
{"formula": "Y3Ir7Ga2", "space_group": "R-3m", "property": "electric field gradients and quadrupole couplings", "method": {"name": "r²SCAN", "program": "dft", "known_error": "These runs use's own PAW data, which differ from the ground state's."}, "notes": ["The gradients are for atoms at rest. Vzz is the tensor's principal value of largest size. A coupling is the size of eQVzz/h, for the isotope's tabulated quadrupole moment Q (Stone, IAEA, INDC(NDS)-0833, 2021). A site's number counts its element's sites in the structure's order.", "Spin–orbit coupling is left out, which can move the gradients at and beside Ir. In our tests it moved some heavy elements' by next to nothing, and Bi's in Bi₂Se₃ by over half."], "caution": "Some of these results are doubtful; see the notes after them.", "values": {"sites": {"Y1": {"Vzz_1e21_V_per_m2": 3.43, "asymmetry": 0.0}, "Y2": {"Vzz_1e21_V_per_m2": 0.01}, "Ir1": {"Vzz_1e21_V_per_m2": -18.8, "asymmetry": 0.0, "Vzz_axis": "along c", "isotope": "191Ir", "quadrupole_coupling_size_MHz": 371, "highest_NQR_line_MHz": 185}, "Ir2": {"Vzz_1e21_V_per_m2": -20.3, "asymmetry": 0.48, "Vzz_axis": "at right angles to c", "isotope": "191Ir", "quadrupole_coupling_size_MHz": 400, "highest_NQR_line_MHz": 208}, "Ga": {"Vzz_1e21_V_per_m2": -10.1, "asymmetry": 0.0, "isotope": "69Ga", "quadrupole_coupling_size_MHz": 41.8, "highest_NQR_line_MHz": 20.9}}}, "structure": {"cell": {"a": 5.44, "c": 24.426}, "sites": [["Y", "3a", 0, 0, 0], ["Y", "6c", 0, 0, 0.1412], ["Ir", "3b", 0, 0, 0.5], ["Ir", "18h", 0.1633, 0.8367, 0.2513], ["Ga", "6c", 0, 0, 0.3358]], "relaxed_in": "r²SCAN", "starting_structure": "a guess, made by putting other elements into another crystal's structure, and relaxing or resizing it with learned potentials"}, "ground_state": {"method": "r²SCAN", "program": "dft", "energy_above_hull_meV_per_atom": 0, "magnetic_order": "none"}, "notes_on_the_results": {"notes": ["By Löwdin's projections in the DFT code, Ir1's d orbitals hold 7.82 electrons, and dxy + dx²−y² − (dxz + dyz)/2 − dz² is +0.25, with z along the axis of Vzz; Ir2's d orbitals hold 8.02 electrons, and dxy + dx²−y² − (dxz + dyz)/2 − dz² is +0.22, with z along the axis of Vzz. These counts move charge from anions to cations, so they compare only between sites with like neighbours, and to about 0.03 electron. A positive imbalance makes Vzz more positive, but uneven p orbitals, which aren't counted, often outweigh it.", "The gradient at Ir1 and Ir2 is less sure than the known error says.", "At Y1, Y2 and Ga, a coarser mesh of k-points may change the gradient by up to a quarter, or by 0.04 × 10²¹ V/m² where it is small.", "At Y2 the asymmetry comes out as 0.00. Only Vzz is given as a value, and it shows only that the gradient is near zero, since in a metal so small a one may be mostly the k-mesh's noise."]}, "run_times": {"this_property": ["r²SCAN single point with electric field gradients (12 atoms, 1,323 k-points): 95 s on 4 vCPUs (Intel Xeon).", "r²SCAN single point with electric field gradients on a coarser k-mesh as a check (12 atoms, 500 k-points): 86 s on 4 vCPUs (Intel Xeon).", "r²SCAN single point (12 atoms, 500 k-points): 36 s on 4 vCPUs (AMD EPYC).", "Together these used 14 vCPU-minutes."]}}